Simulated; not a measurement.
{"formula": "RbCuSe4", "space_group": "P2_12_12_1", "property": "band gap", "method": {"name": "HSE06, without phonons or spin–orbit coupling, but for the values that name the coupling", "program": "dft", "known_error": "In our tests on 80 compounds of Cu or Ag, HSE06 missed the measured gap by 0.35 eV on average, and was usually too narrow."}, "notes": ["Coordinates of k are in the reciprocal axes of the conventional cell."], "structure": {"cell": {"a": 5.505, "b": 8.757, "c": 13.198}, "sites": [["Rb", "4a", 0.177, 0.0567, 0.3368], ["Cu", "4a", 0.0282, 0.1394, 0.0675], ["Se", "4a", 0.083, 0.5855, 0.928], ["Se", "4a", 0.142, 0.6905, 0.5986], ["Se", "4a", 0.1567, 0.3597, 0.8285], ["Se", "4a", 0.1605, 0.8817, 0.1003]], "relaxed_in": "r²SCAN+rVV10", "starting_structure": "a calculated one from the Materials Project"}, "values": {"band_gap_eV": 1.84, "gap_type": "direct", "valence_top_at": "zone-boundary point k = (0.5, 0, 0)", "conduction_bottom_at": "zone-boundary point k = (0.5, 0, 0)", "least_direct_gap_eV": 1.84, "band_gap_with_spin_orbit_eV": 1.82}, "ground_state": {"method": "r²SCAN+rVV10", "program": "dft", "energy_above_hull_meV_per_atom": 0, "band_gap_eV": 1.2, "magnetic_order": "none"}, "notes_on_the_results": {"notes": ["The gap with spin–orbit coupling is HSE06's, less the 0.02 eV that the coupling takes from the gap in r²SCAN on this structure."]}, "run_times": {"this_property": ["HSE06 single point with band energies (24 atoms, 30 k-points, bands at 6 k-points): 71 s on 32 vCPUs (AMD EPYC).", "r²SCAN single point (24 atoms, 16 k-points): 30 s on 4 vCPUs (AMD EPYC).", "r²SCAN single point (24 atoms, 60 k-points): 22 s on 16 vCPUs (AMD EPYC).", "r²SCAN single point with band energies (24 atoms, 16 k-points, bands at 44 k-points): 21 s on 16 vCPUs (AMD EPYC).", "r²SCAN single point with band energies (24 atoms, 16 k-points, bands at 4 k-points): 34 s on 4 vCPUs (AMD EPYC).", "r²SCAN+SOC single point with band energies (24 atoms, 16 k-points, with a search for the band edges over many further k-points): 4.8 min on 16 vCPUs (AMD EPYC).", "Together these used 2.2 vCPU-hours.", "Of these, the runs added for a study of the band edges with spin–orbit coupling (methods run: r²SCAN, r²SCAN+SOC) used 92 vCPU-minutes.", "A calculation may also rest on runs that weren't added for it."]}}